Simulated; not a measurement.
{"formula": "Hf2ZrGa2", "space_group": "P4/mbm", "property": "relaxed structure and formation energy", "method": {"name": "r²SCAN", "program": "dft", "known_error": "On alloys and other crystals with few anions or none in our tests, it missed measured formation enthalpies by 0.05 eV per atom and volumes by 1.5% on average. Its competing phases and elements may have used any of our builds. Put on one zero, their energies agreed within 0.13 meV per atom in nine of ten, but about one magnetic run in fifty ended in another state."}, "notes": ["A learned potential took the relaxation's first steps, and DFT finished it. No distortion of lower symmetry was looked for, except any that an order of spins or orbitals brings, so the crystal may be unstable against one.", "The values with spin–orbit coupling rest on a further run, with no atom moved and the spins started along c. All the others leave it out.", "The hull is built from a list of measured and predicted phases of these elements, in the same method. Most of those were relaxed by a learned potential and then loosely by DFT, which in a few left the potential's cell as it was.", "In our tests the cohesive energies of 22 transition metals missed by 0.4 eV per atom on average, and a compound carries its elements' errors in proportion.", "The states at the Fermi level are averaged over about 0.1 eV.", "The formation energy is relative to hcp Hf, ω-Zr (lower in r²SCAN than its usual form) and α-Ga.", "Our list of phases has no other structure of this formula, so none was compared."], "caution": "Some of these results are doubtful; see the notes after them.", "structure": {"cell": {"a": 7.278, "c": 3.666}, "sites": [["Hf", "4g", 0.177, 0.677, 0], ["Zr", "2b", 0, 0, 0.5], ["Ga", "4h", 0.3778, 0.8778, 0.5]], "relaxed_in": "r²SCAN", "before_relaxation": {"source": "a calculated one from the Alexandria database", "space_group": "P4/mbm", "cell": {"a": 7.416, "c": 3.56}, "sites": [["Hf", "4g", 0.1775, 0.6775, 0], ["Zr", "2b", 0, 0, 0.5], ["Ga", "4h", 0.3778, 0.8778, 0.5]]}}, "values": {"formation_energy_eV_per_atom": -0.531, "energy_above_hull_meV_per_atom": 38, "cohesive_energy_eV_per_atom": 5.35, "band_gap_eV": 0.0, "states_at_fermi_level_per_eV_per_atom": 0.69, "unenhanced_sommerfeld_coefficient_mJ_per_K2_per_mol_of_atoms": 1.64, "density_g_per_cm3": 10.05, "volume_Å3_per_atom": 19.42, "magnetic_order": "antiferromagnetic", "kind_of_order_is_decided_in_this_method": true, "net_moment_μB_per_formula_unit": 0.0, "formation_energy_with_spin_orbit_eV_per_atom": -0.531, "band_gap_with_spin_orbit_eV": 0.0, "states_at_fermi_level_with_spin_orbit_per_eV_per_atom": 0.72, "dimensions_of_bonding": 3, "is_polar": false, "nearest_neighbours_Å": {"Ga–Ga": 2.52, "Hf–Ga": 2.76, "Zr–Ga": 2.89}, "neighbours": {"Hf": "6 Ga (2 at 2.76 and 4 at 2.87 Å), 4 Zr at 3.25 Å and 3 Hf (1 at 3.64 and 2 at 3.67 Å)", "Zr": "4 Ga at 2.89 Å, 8 Hf at 3.25 Å and 2 Zr at 3.67 Å", "Ga": "1 Ga at 2.52 Å, 6 Hf (2 at 2.76 and 4 at 2.87 Å) and 2 Zr at 2.89 Å"}, "lowest_mixture_of_other_formulas": [{"formula": "Hf2Ga", "space_group": "I4/mcm", "share_of_atoms": 0.6, "formation_energy_eV_per_atom": -0.466, "structure_is_from": "the Materials Project"}, {"formula": "ZrGa", "space_group": "I4_1/amd", "share_of_atoms": 0.4, "formation_energy_eV_per_atom": -0.724, "structure_is_from": "the Materials Project"}], "energy_above_that_mixture_meV_per_atom": 38}, "notes_on_the_results": {"notes": ["DFT often gives a metal weak moments that the real one lacks, so this one's may not be real."]}, "run_times": {"relaxation_and_ground_state": ["The learned potential PET-MAD, first guess at the structure, which DFT may not use (10 atoms): 12 s on 4 vCPUs (AMD EPYC).", "r²SCAN single point, 9 runs (10 atoms): from 9 s (160 k-points, light settings) to 45 s (500 k-points) on 4 vCPUs (Intel Xeon), summing to 3.3 min.", "r²SCAN single point, 9 runs (spin-polarised): from 9 s (10 atoms, 160 k-points, light settings) to 4.3 min (40 atoms, 4×4×4 k-mesh, light settings) on 16 vCPUs, summing to 7.5 min.", "r²SCAN relaxation, 3 runs (spin-polarised): from 29 s (10 atoms, 192 k-points, 9 steps) to 61 s (20 atoms, 250 k-points, 5 steps) on 16 vCPUs (AMD EPYC), summing to 2.0 min.", "r²SCAN relaxation (10 atoms, 192 k-points, 5 steps): 17 s on 4 vCPUs (Intel Xeon).", "r²SCAN single point with band energies (20 atoms, 250 k-points, bands at 88 k-points, spin-polarised): 62 s on 16 vCPUs (AMD EPYC).", "r²SCAN single point with density of states (20 atoms, 54 k-points, 432-point k-mesh for the density of states, spin-polarised): 32 s on 16 vCPUs (AMD EPYC).", "r²SCAN+SOC single point with density of states (20 atoms, 54 k-points, 432-point k-mesh for the density of states): 2.2 min on 16 vCPUs (Intel Xeon).", "Together these used 3.8 vCPU-hours."]}}